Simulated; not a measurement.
{"formula": "RbMnInCl4", "space_group": "P2_1/m", "property": "electric field gradients and quadrupole couplings", "method": {"name": "r²SCAN+U+rVV10 (U = 1.7 eV on Mn)", "program": "dft", "known_error": "In our tests on 74 crystals, none a known magnet or with a U, 83 quadrupole couplings lay typically 10% from the measured ones, but small ones can be far off, and in four salts with nearly degenerate d orbitals Fe's Mössbauer splittings were mostly 1.6 to 3 times too large."}, "notes": ["The gradients are for atoms at rest. Vzz is the tensor's principal value of largest size. A coupling is the size of eQVzz/h, for the isotope's tabulated quadrupole moment Q (Stone, IAEA, INDC(NDS)-0833, 2021). A site's number counts its element's sites in the structure's order.", "Spin–orbit coupling is left out, which can move the gradients at and beside In. In our tests it moved some heavy elements' by next to nothing, and Bi's in Bi₂Se₃ by over half.", "The gradients are those of the magnetic state, whose order, uneven filling of the orbitals or slight distortion can give a site a gradient or an asymmetry that the structure's symmetry forbids. Where it makes a site's atoms differ, the largest is given. An NQR line leaves out the hyperfine field of that order, which would split it.", "The remaining notes are on the crystal's structure and ground state.", "In our tests on five chlorides and bromides, the gap in r²SCAN with a U was up to 1.5 eV too narrow.", "r²SCAN+U+rVV10 can choose the wrong magnetic order, or give one to a crystal that really has none."], "caution": "The crystal's structure or ground state is in some doubt; see the notes after the results.", "structure": {"cell": {"a": 6.463, "b": 7.086, "c": 9.871, "beta": 114.56}, "sites": [["Rb", "2e", 0.1416, 0.25, 0.4087], ["Mn", "2e", 0.7165, 0.25, 0.7881], ["In", "2e", 0.3719, 0.25, 1.0275], ["Cl", "2e", 0.9325, 0.25, 0.0512], ["Cl", "2e", 0.9648, 0.25, 0.6714], ["Cl", "4f", 0.5219, 0.0159, 0.2961]], "relaxed_in": "r²SCAN+U+rVV10 (U = 1.7 eV on Mn)", "starting_structure": "a calculated one from the Alexandria database"}, "values": {"sites": {"Rb": {"Vzz_1e21_V_per_m2": -2.75, "asymmetry": 0.36, "isotope": "87Rb", "quadrupole_coupling_size_MHz": 8.88, "highest_NQR_line_MHz": 4.54}, "Mn": {"Vzz_1e21_V_per_m2": -0.89, "asymmetry": 0.32, "isotope": "55Mn", "quadrupole_coupling_size_MHz": 7.11, "highest_NQR_line_MHz": 2.09}, "In": {"Vzz_1e21_V_per_m2": -5.24, "asymmetry": 0.6, "isotope": "115In", "quadrupole_coupling_size_MHz": 97.9, "highest_NQR_line_MHz": 15.8}, "Cl1": {"Vzz_1e21_V_per_m2": -5.27, "asymmetry": 0.74, "Vzz_axis": "along b", "isotope": "35Cl", "quadrupole_coupling_size_MHz": 10.4, "highest_NQR_line_MHz": 5.66}, "Cl2": {"Vzz_1e21_V_per_m2": 6.11, "asymmetry": 0.17, "Vzz_axis": "towards a neighbouring Mn", "isotope": "35Cl", "quadrupole_coupling_size_MHz": 12.1, "highest_NQR_line_MHz": 6.07}, "Cl3": {"Vzz_1e21_V_per_m2": -5.41, "asymmetry": 0.68, "Vzz_axis": "at 86° to its shortest bond (to Mn)", "isotope": "35Cl", "quadrupole_coupling_size_MHz": 10.7, "highest_NQR_line_MHz": 5.74}}}, "ground_state": {"method": "r²SCAN+U+rVV10", "program": "dft", "energy_above_hull_meV_per_atom": 61, "magnetic_order": "antiferromagnetic"}, "notes_on_the_results": {"notes": ["By Löwdin's projections, Cl1's p orbital along the axis of Vzz holds 1.93 electrons, and the two across it 1.83 each on average; Cl2's p orbital along the axis of Vzz holds 1.83 electrons, and the two across it 1.92 each on average; Cl3's p orbital along the axis of Vzz holds 1.93 electrons, and the two across it 1.84 each on average. These counts move charge from anions to cations, so they compare only between sites with like neighbours, and to about 0.03 electron. In our tests an imbalance of under 0.2 electron followed the gradient poorly.", "The remaining notes are on the crystal's structure and ground state.", "The crystal's relaxation moved far from the starting structure."]}, "run_times": {"this_property": ["r²SCAN+U+rVV10 single point with electric field gradients (14 atoms, 90 k-points, spin-polarised): 80 s on 16 vCPUs (Intel Xeon).", "r²SCAN+U+rVV10 single point (14 atoms, 90 k-points, spin-polarised): 91 s on 16 vCPUs (Intel Xeon).", "Together these used 46 vCPU-minutes."]}}